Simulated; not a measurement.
{"formula": "GaAl3P4", "space_group": "P-43m", "property": "a dopant's or impurity's charge states, levels and formation energy", "of": {"defect": "In on Ga's site"}, "series": ["Guests on Ga's site in GaAl3P4 (P-43m)", "In on Ga's site in different crystals"], "results": {"r²SCAN": {"method": {"name": "r²SCAN supercell at one k-point, searched from several starting structures in PBEsol, corrected for its size, and set against HSE06's band edges, with the energies of the states that are stable or nearly so from a larger supercell of 96 atoms", "program": "VASP 6.6.1 for the supercells and the alignment of the band edges, and our DFT code for the host's permittivities, gap in HSE06 and competing phases, with our own scripts for the search, the relaxations and the size correction", "known_error": "As it's run here, against 16 measured levels of s and p elements on a site (12 in Si or Ge), this method was 0.09 eV off on average, or 7% of the gap (34% at worst), where guessing mid-gap is 31% off. That passed our mark. It gave no value for 2 more. The tests of the method as it's run here weren't blind: the calculation, and our rules for which values count, were refined after results on those cases had been seen, though nothing was fitted to them. Formation energies were checked only for 8 interstitial 3d metals in Si, and were 0.43 eV (16%) from measured ones on average, and mostly too low.", "formation_energies": "They are VASP's, all raised by 0.01 eV, which is our DFT code's difference from it on single points at a charge of 0, each with its own elements. That is because VASP's PAW files here are lighter."}, "values": {"host_band_gap_in_HSE06_eV": 2.31, "stable_charges": [0], "transition_levels": [], "formation_energy_with_fermi_level_at_valence_band_top_eV": {"0": 0.09}, "formation_energy_with_fermi_level_in_mid_gap_eV": 0.09, "growth_for_these_energies": {"favours_the_defect": "most", "chemical_potentials_from_elements_at_0_K_eV": {"In": 0.0, "Ga": -0.29}, "in_equilibrium_with": ["solid InP from the Materials Project", "solid GaP from the Materials Project"]}}, "bader_charges": {"method": "Bader's partition of r²SCAN's density in our DFT code, on VASP's structures and spins, in units of e. They are usually much smaller than formal charges.", "by_the_cell's_charge": {"0": {"guest": 0.95, "atom_that_it_replaces": 0.93, "nearest_neighbours": [{"element": "P", "count": 4, "mean_charge": -1.9, "in_the_perfect_crystal": -1.89}]}}}, "second_code": {"method": "Our DFT code repeated the stable states in r²SCAN as single points on VASP's structures and spins, with its own PAW files and its own energies of the elements. It then searched each for a lower electronic state, with the spin free and the atoms held. The structures, the band edges, any change in a larger supercell and any hydrogen-like estimate are taken from the first calculation, so those aren't checked.", "formation_energy_from_the_elements_in_mid_gap": {"VASP_eV": 0.37, "dft_eV": 0.39, "difference_as_percent": 3.5}, "search_by_charge": {"0": "It found no state more than 0.05 eV lower."}}}, "HSE06": {"method": {"name": "HSE06 supercell at one k-point, with the atoms relaxed from where r²SCAN left them after a search in PBEsol, and corrected for its size, with r²SCAN's changes of energy in a larger supercell of 96 atoms", "program": "Our DFT code, after the semilocal runs in VASP 6.6.1, with our own scripts for the search, the relaxations and the size correction", "known_error": "As it's run here, against 18 measured levels of s and p elements on a site (13 in Si or Ge), this method was 0.08 eV off on average, or 9% of the gap (36% at worst), and mostly too high, where guessing mid-gap is 32% off. That passed our mark. The tests of the method as it's run here weren't blind: the calculation, and our rules for which values count, were refined after results on those cases had been seen, though nothing was fitted to them."}, "values": {"host_band_gap_eV": 2.31, "stable_charges": [0], "transition_levels": []}}, "DD-RSH-CAM": {"method": {"name": "DD-RSH-CAM supercell at one k-point, with the atoms relaxed from where r²SCAN left them after a search in PBEsol, and corrected for its size, with r²SCAN's changes of energy in a larger supercell of 96 atoms", "program": "Our DFT code, after the semilocal runs in VASP 6.6.1, with our own scripts for the search, the relaxations and the size correction", "known_error": "As it's run here, against 16 measured levels of s and p elements on a site (13 in Si or Ge), this method was 0.10 eV off on average, or 10% of the gap (42% at worst), and mostly too high, where guessing mid-gap is 31% off. That passed our mark. It gave no value for 2 more. The tests of the method as it's run here weren't blind: the calculation, and our rules for which values count, were refined after results on those cases had been seen, though nothing was fitted to them."}, "values": {"host_band_gap_eV": 2.46, "stable_charges": [0], "transition_levels": []}}}, "agreement": "The functionals r²SCAN, HSE06 and DD-RSH-CAM agree that this defect stays neutral, with no donor or acceptor level. These results aren't independent: the hybrids start from r²SCAN's structures and spins, or from each other's, and try no other charge, and r²SCAN takes HSE06's band edges.", "formation_energy_from_the_elements_in_mid_gap": {"about": "The guest comes from its element at 0 K, and any atom that it replaces returns to its own, so no compound limits their chemical potentials. The Fermi level is in the middle of HSE06's gap, and each method has its own lowest charge there. The elements have r²SCAN's structures and magnetic orders in each method, but for weak moments and moves worth under 0.05 eV, and any change that r²SCAN found in a larger supercell is added in each. Unless it's noted otherwise, the r²SCAN and rev-vdW-DF2 values are VASP's, shifted by our DFT code's difference from it on single points in r²SCAN. The HSE06 value comes from the same code and supercells as its levels, with no dispersion forces. The rev-vdW-DF2 value comes from single points in VASP on r²SCAN's structures and spins, at each charge within 0.5 eV of the lowest in r²SCAN. HSE06's and rev-vdW-DF2's formation energies haven't been checked against measurements.", "r²SCAN": {"program": "VASP, shifted towards our DFT code", "charge": 0, "energy_eV": 0.39}, "HSE06": {"program": "our DFT code", "charge": 0, "energy_eV": 0.47, "by_charge_with_fermi_level_at_valence_band_top_eV": {"0": 0.47}}, "rev-vdW-DF2": {"program": "VASP, shifted towards our DFT code", "charge": 0, "energy_eV": 0.56}, "agreement": {"on_the_sign": "they agree", "spread_eV": 0.17, "spread_as_percent_of_the_mean_size": 36}}, "explaining_quantities": {"about": "These are for the first supercell, and the charges that came out stable, except those whose energy is only an estimate. Each functional relaxes from the last one's structure, and stops once it's predicted to gain under 8 meV more (16 in r²SCAN, after its first step), so distances may be a few hundredths of an Å off its own minimum, or still the last one's. One k-point can split bonds that should be equal, by as much as 6% for a soft centre in a narrow gap, and so a splitting of that size doesn't show a real distortion. A guest's move off its site may be false too. Orbitals are Kohn–Sham ones at the supercell's one k-point, which misses the band edges, and count from that functional's own valence-band top with no correction for the cell's charge, so they aren't transition levels. The nearest atoms needn't all be bonded.", "host_band_edges_on_r²SCAN's_structure_with_the_mean_potentials_aligned": {"r²SCAN": {"valence_band_top_eV": 0.0, "conduction_band_bottom_eV": 1.94}, "HSE06": {"valence_band_top_eV": -0.29, "conduction_band_bottom_eV": 2.02}}, "host_static_permittivity_in_r²SCAN_principal_values": [10.0, 10.0, 10.0], "r²SCAN": {"moments_and_shares": "within VASP's atomic spheres", "nearest_atoms_of_the_replaced_atom_Å": {"P": [2.37, 2.37, 2.37, 2.37]}, "by_charge": {"0": {"no_atom_moved_in_this_functional": true, "nearest_atoms_Å": {"P": [2.52, 2.52, 2.52, 2.53]}, "guest_off_its_site_Å": 0.01, "largest_move_of_a_host_atom_Å": 0.16, "the_cell's_moment_μB": 0, "highest_filled_orbital": {"eV": -0.46, "percent_on_the_guest": 4}, "lowest_empty_orbital": {"eV": 2.35, "percent_on_the_guest": 4}}}}, "HSE06": {"moments_and_shares": "Hirshfeld's and Voronoi's, in our DFT code", "nearest_atoms_of_the_replaced_atom_Å": {"P": [2.37, 2.37, 2.37, 2.37]}, "by_charge": {"0": {"nearest_atoms_Å": {"P": [2.51, 2.51, 2.51, 2.51]}, "guest_off_its_site_Å": 0.0, "largest_move_of_a_host_atom_Å": 0.14, "the_cell's_moment_μB": 0, "highest_filled_orbital": {"eV": -0.51, "percent_on_the_guest": 2}, "lowest_empty_orbital": {"eV": 2.74, "percent_on_the_guest": 2}}}}, "DD-RSH-CAM": {"moments_and_shares": "Hirshfeld's and Voronoi's, in our DFT code", "nearest_atoms_of_the_replaced_atom_Å": {"P": [2.38, 2.38, 2.38, 2.38]}, "by_charge": {"0": {"nearest_atoms_Å": {"P": [2.5, 2.51, 2.5, 2.5]}, "guest_off_its_site_Å": 0.0, "largest_move_of_a_host_atom_Å": 0.13, "the_cell's_moment_μB": 0, "highest_filled_orbital": {"eV": -0.5, "percent_on_the_guest": 2}, "lowest_empty_orbital": {"eV": 2.91, "percent_on_the_guest": 2}}}}}, "structure": {"host": {"relaxed_in": "r²SCAN", "relaxed_by": "our DFT code", "cell": {"a": 5.473}, "sites": [["Ga", "1a", 0, 0, 0], ["Al", "3c", 0, 0.5, 0.5], ["P", "4e", 0.2502, 0.2502, 0.2502]], "starting_structure": "an ordered model of a disordered alloy, made by putting other elements into a structure from the Materials Project or the Crystallography Open Database and relaxing it with the learned potential PET-OMat"}, "defect_in_r²SCAN": {"supercell_vectors_Å": [[-5.473, -5.473, 5.473], [-5.473, 5.473, 5.473], [-5.473, 0.0, -10.945]], "the_16_nearest_atoms_from_the_guest_by_charge_Å": {"0": [["P", 1.45, -1.46, -1.46], ["P", -1.46, 1.46, -1.45], ["P", 1.45, 1.46, 1.46], ["P", -1.46, -1.46, 1.46], ["Al", 2.76, 0.0, -2.75], ["Al", -2.77, 0.0, 2.76], ["Al", 2.76, -2.76, 0.0], ["Al", -0.01, -2.77, -2.76], ["Al", -0.01, 2.77, -2.76], ["Al", -2.77, 0.0, -2.76], ["Al", 2.76, 2.77, 0.01], ["Al", 2.76, 0.0, 2.77], ["Al", -2.77, -2.76, 0.0], ["Al", 0.0, 2.77, 2.77], ["Al", 0.0, -2.77, 2.77], ["Al", -2.77, 2.76, 0.0]]}}}, "notes": {"on all the methods": ["Charges from +2 to −2 were calculated, in a supercell of 48 atoms whose images lie 9.5 Å apart. There, at one mean-value k-point, away from Γ, VASP relaxed 20 defect structures with PBEsol, and then, with r²SCAN, the best at each charge that the defect held. A relaxation stops, often at its first step in the second functional, once it is predicted to gain under 4 meV more in the first or 8 meV in the second (16 after its first step), and that gain is counted. One that runs out of steps may have up to 50 meV left. The size correction (after Kumagai and Oba) uses a static permittivity of 10.0. Of the structures in PBEsol, 4 began from random distortions, at a charge of 0. Where PBEsol left other forms near the best there, the lowest few were relaxed in r²SCAN too. Last, one in PBEsol began from the best structure of a nearby charge. That stage found no clearly lower state that is counted.", "An electron that might trap itself beside it wasn't sought.", "Only the nearest neighbours are listed, so longer bonds may be left out.", "Every value leaves out spin–orbit coupling, which in r²SCAN narrows the host's gap by 0.02 eV (1%).", "The host was relaxed with its symmetry kept. On a coarser k-mesh that both codes took, VASP's gap with the supercell's PAW files differs from our DFT code's in HSE06 by +0.003 eV (+0.1%), and in DD-RSH-CAM by +0.009 eV (+0.4%).", "DD-RSH-CAM's share of exact exchange comes from the electronic permittivity in r²SCAN, and wasn't made self-consistent. Fitted to the screening in the random-phase approximation on r²SCAN's bands, its inverse range is 1.24 Å⁻¹.", "The search can still miss a lower structure. In 91 settled defects of a random sample, twelve further random starting structures at each charge that they held lowered the least energy at some Fermi level by over 0.1 eV in 11, in r²SCAN's first supercell. The median of those falls was 0.4 eV (17% of the gap), and the largest 1.9 eV. Counting unstable charges too, 27 of 424 states fell by over 0.1 eV. This record's values include no such further random structures.", "To scale any error here, 0.1 eV is 4.3% of this crystal's gap in HSE06. The tests and other runs of ours that the methods' notes cite mostly used earlier builds of the programs."], "on r²SCAN": ["Aligned by the mean electrostatic potential, HSE06's valence-band top lies 0.29 eV below r²SCAN's, and its conduction-band bottom 0.08 eV above r²SCAN's, whose gap is 1.94 eV with the supercell's settings. Unless it is said below, a deep level stays put while those edges move, so its depth changes by that edge's shift.", "With r²SCAN, VASP also relaxed the states that are stable or nearly so in a larger supercell, of 96 atoms whose images lie 13.4 Å apart, and corrected them likewise. That changed their energies by 0.00 eV at 0. The results include those changes, while the structures are the first cell's. Any other charge takes the change of the nearest one that was repeated. Counting from the valence-band top, the first cell alone gave no level in the gap.", "The defect is neutral at every Fermi level, with no level in the gap.", "At a charge of 0, it has 4 P at 2.52 Å, where Ga had 4 P at 2.37 Å.", "These energies put the crystal 3 meV per atom above its competing phases of other formulas, which is within the functional's error, so it is taken as level with them, which narrows the chemical potentials' range or fixes them.", "With the Fermi level at the valence-band top, the formation energy is 2.28 eV at a charge of +2. By these runs that charge is never stable, and in a larger cell the defect may not keep it.", "The chemical potentials rest on energies at 0 K in r²SCAN, by our DFT code, of the elements, the host and any competing phases, each relaxed within its symmetry and searched for lower magnetic states in small cells. Those phases were picked from lists of known and predicted crystals by earlier calculations and learned potentials' estimates, so one may have been missed. Unmeasured cells that seem to be only the host with a little of the guest weren't counted.", "The formation energy depends only on the difference between the two chemical potentials, and other pairs may give the same."], "on HSE06": ["Our DFT code then relaxed the perfect cell and two of the defect's structures in HSE06, on the same lattice. The perfect cell's atoms hardly moved. The valence-band top and the gap of 2.31 eV are HSE06's by our DFT code for the crystal's own cell, whose atoms were relaxed likewise, but on a k-mesh and with its symmetry kept. That hardly changed the gap.", "At each structure's end our DFT code searched for a lower electronic state, with the net spin free. The atoms were held in that search, so it can miss a state that is lower only once they have moved. For the states that count it found none more than 0.03 eV lower.", "With r²SCAN, VASP also relaxed the states that are stable or nearly so in a larger supercell, of 96 atoms whose images lie 13.4 Å apart, and corrected them likewise. That changed their energies by 0.00 eV at 0. HSE06 wasn't run in that cell, and its energies at those charges are given the same changes. Any other charge takes the change of the nearest one that was repeated.", "The defect is neutral at every Fermi level, with no level found in the gap. No positive state was found to be stable in the gap. No negative state was found to be stable in the gap.", "Counting from the valence-band top, the study from r²SCAN's energies, in the same gap, has no level in the gap.", "At a charge of 0, it has 4 P at 2.51 Å, where Ga had 4 P at 2.37 Å.", "The defect's own relaxation in HSE06 gained 0.01 eV at +2 and 0.00 eV at 0."], "on DD-RSH-CAM": ["Our DFT code then relaxed the perfect cell and two of the defect's structures in DD-RSH-CAM, on the same lattice. The perfect cell's atoms moved by up to 0.01 Å, which gained 0.01 eV, and the defect's structures were given the same moves beforehand. The valence-band top and the gap of 2.46 eV are DD-RSH-CAM's by our DFT code for the crystal's own cell, whose atoms were relaxed likewise, but on a k-mesh and with its symmetry kept. That widened the gap by 0.01 eV. DD-RSH-CAM's share of exact exchange falls from 100% at short range to 13% at long range, which is the inverse of the crystal's electronic permittivity, and is half way between at 0.4 Å.", "At each structure's end our DFT code searched for a lower electronic state, with the net spin free. The atoms were held in that search, so it can miss a state that is lower only once they have moved. For the states that count it found none more than 0.03 eV lower.", "With r²SCAN, VASP also relaxed the states that are stable or nearly so in a larger supercell, of 96 atoms whose images lie 13.4 Å apart, and corrected them likewise. That changed their energies by 0.00 eV at 0. DD-RSH-CAM wasn't run in that cell, and its energies at those charges are given the same changes. Any other charge takes the change of the nearest one that was repeated.", "The defect is neutral at every Fermi level, with no level found in the gap. No positive state was found to be stable in the gap. No negative state was found to be stable in the gap.", "Counting from the valence-band top, the study from r²SCAN's energies, in HSE06's gap of 2.3 eV, has no level in the gap.", "At a charge of 0, it has 4 P at 2.50 Å, where Ga had 4 P at 2.38 Å.", "The defect's own relaxation in DD-RSH-CAM gained 0.01 eV at +2 and 0.01 eV at 0."]}, "run_times": ["HSE06 single point, with a search for lower states, in our DFT code (48 atoms): 61 s on 8 vCPUs (AMD EPYC).", "HSE06 relaxation, with a search for lower states, in our DFT code, 3 runs (48 atoms): 26 to 96 s each on 8 vCPUs (AMD EPYC, Intel Xeon).", "HSE06 band edges of the host in our DFT code (8 atoms): 6 s on 16 vCPUs (AMD EPYC).", "HSE06 relaxation of the host's own cell in our DFT code (8 atoms): 13 s on 8 vCPUs (AMD EPYC).", "HSE06 band edges of the host in our DFT code (8 atoms): 11 s on 8 vCPUs (AMD EPYC).", "DD-RSH-CAM single point, with a search for lower states, in our DFT code (48 atoms): 70 s on 8 vCPUs (AMD EPYC).", "DD-RSH-CAM relaxation, with a search for lower states, in our DFT code, 3 runs (48 atoms): 40 to 189 s each on 8 vCPUs (AMD EPYC, Intel Xeon).", "DD-RSH-CAM band edges of the host in our DFT code (8 atoms): 5 s on 16 vCPUs (AMD EPYC).", "DD-RSH-CAM relaxation of the host's own cell in our DFT code (8 atoms): 17 s on 8 vCPUs (AMD EPYC).", "DD-RSH-CAM band edges of the host in our DFT code (8 atoms): 25 s on 8 vCPUs (Intel Xeon).", "HSE06 single point of a reference in our DFT code, 2 runs (1 to 4 atoms): 15 to 23 s each on 8 vCPUs (AMD EPYC).", "r²SCAN single point, with a search for lower states, in our DFT code, 2 runs (48 atoms): 26 to 33 s each on 8 vCPUs (AMD EPYC, Intel Xeon).", "r²SCAN single point of a reference in our DFT code, 2 runs (1 to 4 atoms): 4 to 6 s each on 8 vCPUs (AMD EPYC)."]}